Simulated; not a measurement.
{"formula": "YIrO4", "space_group": "P2_1/c", "property": "dielectric response", "method": {"name": "PBEsol+U (U = 2.5 eV on Ir) perturbation theory, at 0 K, in its magnetic order", "program": "dft", "known_error": "In our tests of PBEsol on magnetic insulators, nearly all with a U, the electronic permittivity was typically 17% above the measured one (17 crystals, whose mean errors ran from 5 to 40%), and the static one typically 15% off, mostly too high, and at worst by about 43% (19, many measured at room temperature), but no tested crystal had a moment on a 4d or 5d metal."}, "notes": ["The indices and the reflectance, at normal incidence, hold well below the gap and above the vibrations, and the polarisability is by Clausius and Mossotti's relation. A single permittivity is a mean over directions, and the single index and the reflectance follow from the mean electronic permittivity. The principal indices are listed lowest first, and the birefringence is their spread.", "Tensors have x along a and y in the plane of a and b, and a Born tensor is that of the atom at its site's listed position, with a row for each direction of the field. An element's sites are numbered in the structure's order.", "The listed frequencies are harmonic, at Γ and transverse, with each degenerate set given once. Stability away from Γ wasn't calculated.", "The remaining notes are on the crystal's structure and ground state.", "The ground state's two gaps alone don't show whether spin–orbit coupling has inverted the bands.", "The magnetic orders were compared without spin–orbit coupling, which is strong on Ir, and can change which is lowest.", "r²SCAN can choose the wrong magnetic order, or give one to a crystal that really has none."], "caution": "Some of these results are doubtful; see the notes after them.", "values": {"static_permittivity": 32.7, "electronic_permittivity": 19.3, "ionic_permittivity": 13.4, "refractive_index": 4.39, "principal_refractive_indices": [3.576, 4.549, 4.928], "birefringence": 1.352, "reflectance_below_the_gap": 0.395, "electronic_polarisability_Å3_per_formula_unit": 14.7, "static_permittivity_tensor": [[30.2, 0, -0.3], [0, 32.4, 0], [-0.3, 0, 35.4]], "electronic_permittivity_tensor": [[12.9, 0, -1.2], [0, 20.7, 0], [-1.2, 0, 24.2]], "born_charges_e": [{"site": "Y", "mean": 4.56, "tensor": [[5.09, 0.69, 0.3], [-0.43, 4.68, -0.17], [0.18, 0.1, 3.91]]}, {"site": "Ir", "mean": 4.07, "tensor": [[3.59, 0.07, -0.79], [-0.17, 1.06, 1.77], [0.37, 1.57, 7.54]]}, {"site": "O1", "mean": -3.25, "tensor": [[-4.48, -0.42, -0.5], [-1.58, -3.08, -0.25], [-0.11, 0.3, -2.19]]}, {"site": "O2", "mean": -2.57, "tensor": [[-2.38, 1.45, -0.59], [1.28, -2.74, 0.63], [-0.45, 1.42, -2.58]]}, {"site": "O3", "mean": -2.36, "tensor": [[-0.85, -0.6, 0.97], [-0.59, -0.67, 0.8], [-0.06, 0.39, -5.58]]}, {"site": "O4", "mean": -0.45, "tensor": [[-0.98, 0.11, 0.61], [0.33, 0.74, 0.7], [0.07, -0.32, -1.11]]}], "infrared_active_frequencies_cm-1": [92, 111, 143, 144, 161, 176, 190, 198, 212, 241, 262, 275, 289, 292, 300, 307, 330, 375, 397, 401, 411, 462, 472, 501, 519, 539, 580, 608, 631, 643, 662, 684, 721], "permittivity_that_each_adds": [0.21, 2.13, 1.53, 0.81, 0.7, 0.22, 0.15, 0.04, 0.22, 0.09, 0.05, 0.65, 0.06, 0.01, 0.56, 0.35, 0.06, 0.08, 1.22, 0.56, 0.08, 0.15, 0.88, 0.5, 0.5, 0.27, 0.0, 0.0, 0.19, 0.85, 0.15, 0.12, 0.03], "other_optical_frequencies_cm-1": [74, 94, 98, 120, 126, 141, 148, 164, 177, 184, 190, 208, 246, 278, 290, 297, 324, 340, 348, 363, 371, 396, 411, 421, 459, 485, 505, 531, 537, 575, 627, 628, 654, 659, 714, 718], "highest_polar_longitudinal_frequency_cm-1": 723}, "structure": {"cell": {"a": 7.524, "b": 5.334, "c": 7.335, "beta": 98.94}, "sites": [["Y", "4e", 0.1523, 0.2205, 0.392], ["Ir", "4e", 0.338, 0.7292, 0.1995], ["O", "4e", 0.1121, 0.5257, 0.1764], ["O", "4e", 0.1873, 0.0122, 0.1205], ["O", "4e", 0.3328, 0.6228, 0.9445], ["O", "4e", 0.4399, 0.0976, 0.8049]], "relaxed_in": "r²SCAN", "starting_structure": "a calculated one from the Alexandria database"}, "ground_state": {"method": "r²SCAN", "program": "dft", "energy_above_hull_meV_per_atom": 11, "magnetic_order": "antiferromagnetic"}, "notes_on_the_results": {"notes": ["In r²SCAN the gap is under 0.3 eV, so the crystal was relaxed again in PBEsol+U, with a U of 2.5 eV on Ir. These results are for that crystal, and the structure that is given is the one from which it began. The new cell is 1.1% smaller, and its gap on the k-mesh is 0.28 eV.", "The least direct gap is only 0.37 eV in PBEsol+U, whose gaps are usually too narrow, so the electronic permittivity and the figures that follow from it may be too large. In our tests r²SCAN's ε∞ was 7% above measurement in GaAs, but 29% in Cu₂O, whose band edge has d states.", "Of the 13.4 that the ions add to the mean permittivity, 2.13 comes from the vibration at 111 cm⁻¹ (kinetic energy 53% Y, 31% O and 16% Ir), 1.53 from that at 143 cm⁻¹ (59% Y, 24% Ir and 17% O) and 1.22 from that at 397 cm⁻¹ (91% O). The lowest vibration that adds 0.1 or more is at 92 cm⁻¹ (65% Y and 33% O), and adds 0.21. The polar vibrations' mean frequency, weighted by what each adds and taken over inverse squares, is 182 cm⁻¹.", "The lowest optical vibration's kinetic energy is 61% Y, 24% Ir and 15% O, and the highest one's 100% O.", "Spin–orbit coupling may invert the bands, and these values, which leave it out, could then be far off.", "With so narrow a gap the electronic permittivity can be far off.", "The structure's symmetry forbids piezoelectricity.", "The remaining notes are on the crystal's structure and ground state.", "Without a U, the gap in r²SCAN of a compound with moments on an open d shell can be several times too narrow.", "By the formula's charges, its Ir has four 5d electrons, and in an octahedron spin–orbit coupling usually leaves such an ion with no moment (J = 0). So the real crystal may well have no moments on Ir, and no order of them. In our tests K₂OsBr₆ and Ba₂YIrO₆ kept their moments even with the coupling, though both are really non-magnetic (Warzanowski et al., doi:10.1103/PhysRevB.108.125120, 2023; and Hammerath et al., arXiv:1707.06027, 2017)."]}, "run_times": {"this_property": ["PBEsol+U single point, 8 runs (24 atoms, spin-polarised): from 16 s (16 k-points, light settings) to 35 s (32 k-points) on 4 vCPUs (AMD EPYC), summing to 3.3 min.", "PBEsol+U single point (24 atoms, 128 k-points, spin-polarised): 73 s on 16 vCPUs (Intel Xeon).", "PBEsol+U search for the lowest filling of the orbitals, 2 runs (24 atoms, 12 k-points, spin-polarised, light settings): 18 to 38 s each on 4 vCPUs (AMD EPYC).", "PBEsol+U relaxation (24 atoms, 72 k-points, spin-polarised, 8 steps): 50 s on 16 vCPUs (AMD EPYC).", "PBEsol+U single point with band energies, 2 runs (24 atoms, 128 k-points, spin-polarised): 44 s (bands at 45 k-points) and 72 s (bands at 154 k-points) on 16 vCPUs (AMD EPYC).", "PBEsol+U DFPT Γ-point phonons, permittivity and Born charges with their ground state (24 atoms, 128 k-points, 360-point k-mesh for the field's response in a reduced basis, spin-polarised): 68 min on 32 vCPUs (AMD EPYC).", "Together these used 38 vCPU-hours."]}}